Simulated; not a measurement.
{"formula": "Mn6GaAl", "space_group": "P4/mmm", "property": "relaxed structure and formation energy", "method": {"name": "r²SCAN", "program": "dft", "known_error": "On magnetic metals in our tests, it missed measured formation enthalpies by 0.08 eV per atom and volumes by 2% on average. Its competing phases and elements may have used one too. Put on one zero, their energies agreed within 0.13 meV per atom in nine of ten, but about one magnetic run in fifty ended in another state."}, "notes": ["The hull is built from a list of measured and predicted phases of these elements, in the same method. Most of those were relaxed by a learned potential and then loosely by DFT, which in a few left the potential's cell as it was.", "In our tests the cohesive energies of 22 transition metals missed by 0.4 eV per atom on average, and a compound carries its elements' errors in proportion.", "The states at the Fermi level are averaged over about 0.1 eV.", "A label such as Mn1 counts that element's sites, in the structure's order.", "r²SCAN can give a metal moments that are too large, or that the real one lacks, and can choose the wrong order.", "r²SCAN's large moments on Mn made several metals' volumes over 5% too large in our tests."], "caution": "Some of these results are doubtful; see the notes after them.", "values": {"formation_energy_eV_per_atom": -0.139, "energy_above_hull_meV_per_atom": 40, "cohesive_energy_eV_per_atom": 3.36, "band_gap_eV": 0.0, "states_at_fermi_level_per_eV_per_atom": 0.67, "unenhanced_sommerfeld_coefficient_mJ_per_K2_per_mol_of_atoms": 1.59, "density_g_per_cm3": 6.24, "volume_Å3_per_atom": 14.18, "magnetic_order": "antiferromagnetic", "kind_of_order_is_decided_in_this_method": true, "net_moment_μB_per_formula_unit": 0.0, "dimensions_of_bonding": 3, "is_polar": false, "nearest_neighbours_Å": {"Mn–Al": 2.67, "Mn–Mn": 2.67, "Mn–Ga": 2.68}, "neighbours": {"Mn1": "8 Mn at 2.68 Å and 4 Ga at 2.83 Å [cuboctahedron]", "Mn2": "8 Mn at 2.67 Å and 4 Al at 2.83 Å [cuboctahedron]", "Mn3": "8 Mn (2 at 2.67, 2 at 2.68 and 4 at 2.83 Å), 2 Al at 2.67 Å and 2 Ga at 2.68 Å [cuboctahedron]", "Ga": "12 Mn (8 at 2.68 and 4 at 2.83 Å) [cuboctahedron]", "Al": "12 Mn (8 at 2.67 and 4 at 2.83 Å) [cuboctahedron]"}, "shortest_distances_of_other_pairs_Å": {"Ga–Al": 3.55}, "lowest_mixture_of_other_formulas": [{"formula": "Mn3Al", "space_group": "I4/mmm", "share_of_atoms": 0.5, "formation_energy_eV_per_atom": -0.186, "structure_is_from": "our own calculations"}, {"formula": "Mn3Ga", "space_group": "I4/mmm", "share_of_atoms": 0.5, "formation_energy_eV_per_atom": -0.172, "structure_is_from": "the Materials Project"}], "energy_above_that_mixture_meV_per_atom": 40}, "structure": {"cell": {"a": 4, "c": 7.09}, "sites": [["Mn", "1a", 0, 0, 0], ["Mn", "1b", 0, 0, 0.5], ["Mn", "4i", 0, 0.5, 0.251], ["Ga", "1c", 0.5, 0.5, 0], ["Al", "1d", 0.5, 0.5, 0.5]], "relaxed_in": "r²SCAN", "before_relaxation": {"source": "a guess, made by putting other elements into another crystal's structure, and relaxing or resizing it with learned potentials", "space_group": "P4/mmm", "cell": {"a": 3.849, "c": 7.707}, "sites": [["Mn", "1a", 0, 0, 0], ["Mn", "1b", 0, 0, 0.5], ["Mn", "4i", 0, 0.5, 0.2516], ["Ga", "1c", 0.5, 0.5, 0], ["Al", "1d", 0.5, 0.5, 0.5]]}}, "notes_on_the_results": {"notes": ["DFT reaches this structure both by itself and after a learned potential has taken the relaxation's first steps. No distortion of lower symmetry was looked for, except any that an order of spins or orbitals brings, so the crystal may be unstable against one.", "The formation energy is relative to antiferromagnetic δ-Mn (lower in r²SCAN than its usual form), α-Ga and fcc Al.", "Learned potentials relaxed some other structures of this formula and put them higher, and DFT didn't calculate them, so one may still be lower.", "In its magnetic order, a distortion shifts atoms by up to 0.09 Å, which is averaged out in the structure that is given."]}, "run_times": {"relaxation_and_ground_state": ["The learned potential PET-OMat, first guess at the structure, which DFT may not use (8 atoms): 8 s on 4 vCPUs (AMD EPYC).", "r²SCAN single point, 39 runs (spin-polarised): from 7 s (8 atoms, 384 k-points, light settings) to 46 s (8 atoms, 784 k-points) on 4 vCPUs, summing to 12 min.", "r²SCAN single point, 10 runs (spin-polarised): from 11 s (16 atoms, 192 k-points, light settings) to 24 s (16 atoms, 392 k-points) on 16 vCPUs (AMD EPYC), summing to 2.8 min.", "r²SCAN relaxation, 11 runs (spin-polarised): from 17 s (8 atoms, 384 k-points, 6 steps) to 65 s (16 atoms, 243 k-points, 9 steps) on 16 vCPUs (AMD EPYC), summing to 4.9 min.", "r²SCAN relaxation (8 atoms, 128 k-points, spin-polarised, 4 steps): 13 s on 4 vCPUs (AMD EPYC).", "r²SCAN single point (8 atoms, 384 k-points, spin-polarised, light settings): 97 s on 16 vCPUs (AMD EPYC).", "r²SCAN single point with band energies (16 atoms, 392 k-points, bands at 111 k-points, spin-polarised): 39 s on 16 vCPUs (AMD EPYC).", "Together these used 3.5 vCPU-hours."]}}